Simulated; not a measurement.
{"solid": "Hf3Si2", "about": "A crystal that was calculated as a possible film or rival in conductors' atomic layer deposition. It may be unstable, or no solid at these temperatures. It was relaxed from a database's structure, with no shaking. No other forms were searched, so this needn't be the lowest or the usual one.", "method": "Plane-wave PAW DFT, with no Hubbard U or spin–orbit coupling. rev-vdW-DF2 made the structures, and the other functionals are single points on those. Each energy had a search for lower electronic states, and is extrapolated to no smearing. optB88-vdW is close kin to rev-vdW-DF2, so their agreement shows little, and RPBE has no dispersion, which leaves layered and molecular crystals strained or unbound. Every functional's thermal terms come from rev-vdW-DF2's harmonic phonons (by phonopy), at a fixed volume, with no electronic, magnetic or configurational entropy. Melting, sublimation and other changes of phase are ignored.", "lab_check": "Against 26 measured enthalpies of formation of silicides and aluminides, the mean absolute error was 0.032 eV an atom (5.9% of the mean size) in rev-vdW-DF2, 0.046 (8.6%) in r²SCAN+rVV10, 0.049 (9.1%) in optB88-vdW and 0.026 (4.8%) in RPBE. In rev-vdW-DF2, 226 differences between them of over 0.1 eV an atom (0.29 on average) were 15% off, and 100% had the right sign. So rev-vdW-DF2 met our pass mark (0.07 eV an atom and 15%, with differences under 50% off and 85% right in sign). Other solids weren't checked.", "formation_in_eV_an_atom": {"from": "solid Hf and solid Si", "static_energy": {"rev-vdW-DF2": -0.784, "r²SCAN+rVV10": -0.865, "optB88-vdW": -0.726, "RPBE": -0.772}, "agreement_on_that": "The methods agree on the sign, and range over 0.14 eV an atom, or 18% of their mean.", "enthalpy_at_298_K": {"rev-vdW-DF2": -0.785, "r²SCAN+rVV10": -0.866, "optB88-vdW": -0.726, "RPBE": -0.773}, "free_energy_at_200_°C": {"rev-vdW-DF2": -0.767, "r²SCAN+rVV10": -0.849, "optB88-vdW": -0.709, "RPBE": -0.756}, "free_energy_at_300_°C": {"rev-vdW-DF2": -0.764, "r²SCAN+rVV10": -0.845, "optB88-vdW": -0.705, "RPBE": -0.752}, "free_energy_at_400_°C": {"rev-vdW-DF2": -0.76, "r²SCAN+rVV10": -0.841, "optB88-vdW": -0.702, "RPBE": -0.748}}, "in_rev-vdW-DF2": {"space_group": "P4/mbm (127)", "volume_in_Å³_an_atom": 17.9, "shortest_distances_in_Å": {"Hf–Hf": 3.167, "Hf–Si": 2.709, "Si–Si": 2.459}, "structure": {"cell": {"a_Å": 7.01, "b_Å": 7.01, "c_Å": 3.643, "alpha": 90.0, "beta": 90.0, "gamma": 90.0}, "fractional_positions": "Hf 0.6738 0.8262 0.5000; Hf 0.8262 0.3262 0.5000; Hf 0.3262 0.1738 0.5000; Hf 0.1738 0.6738 0.5000; Hf 0.5000 0.5000 0.0000; Hf 0.0000 0.0000 0.0000; Si 0.6240 0.1240 0.0000; Si 0.8760 0.6240 0.0000; Si 0.1240 0.3760 0.0000; Si 0.3760 0.8760 0.0000"}, "phonons": {"atoms_in_the_supercell": 40, "highest_in_cm⁻¹_with_no_LO–TO_splitting": 406, "zero_point_energy_in_eV_an_atom": 0.037, "entropy_at_298_K_in_J/K_a_mole_of_formula_units": 153.7}}, "run_times": ["rev-vdW-DF2 relaxation of a crystal (10 atoms): 18 s on 16 vCPUs (AMD EPYC).", "rev-vdW-DF2 single point, with a search for lower electronic states (10 atoms): 21 s on 16 vCPUs (AMD EPYC).", "r²SCAN+rVV10 single point, with a search for lower electronic states (10 atoms): 99 s on 16 vCPUs (Intel Xeon).", "optB88-vdW single point, with a search for lower electronic states (10 atoms): 61 s on 16 vCPUs (Intel Xeon).", "RPBE single point, with a search for lower electronic states (10 atoms): 88 s on 16 vCPUs (Intel Xeon).", "rev-vdW-DF2 forces for phonopy's finite displacements, in the DFT code (40 atoms): 311 s on 16 vCPUs (Intel Xeon)."]}